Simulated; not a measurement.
{"formula": "Hf2NiGeSi", "space_group": "C2/m", "property": "relaxed structure and formation energy", "method": {"name": "r²SCAN", "program": "dft", "known_error": "On alloys and other crystals with few anions or none in our tests, it missed measured formation enthalpies by 0.05 eV per atom and volumes by 1.5% on average. Its competing phases and elements may have used any of our builds. Put on one zero, their energies agreed within 0.13 meV per atom in nine of ten, but about one magnetic run in fifty ended in another state."}, "notes": ["A learned potential took the relaxation's first steps, and DFT finished it. No distortion of lower symmetry was looked for, except any that an order of spins or orbitals brings, so the crystal may be unstable against one.", "The values with spin–orbit coupling rest on a further run, with no atom moved. All the others leave it out.", "The hull is built from a list of measured and predicted phases of these elements, in the same method. Most of those were relaxed by a learned potential and then loosely by DFT, which in a few left the potential's cell as it was.", "In our tests the cohesive energies of 22 transition metals missed by 0.4 eV per atom on average, and a compound carries its elements' errors in proportion.", "The states at the Fermi level are averaged over about 0.1 eV.", "A label such as Hf1 counts that element's sites, in the structure's order.", "Our list of phases has no other structure of this formula, so none was compared."], "structure": {"cell": {"a": 9.725, "b": 3.88, "c": 9.518, "beta": 117.92}, "sites": [["Hf", "4i", 0.001, 0, 0.1708], ["Hf", "4i", 0.1882, 0, 0.6069], ["Ni", "4i", 0.2776, 0, 0.1453], ["Ge", "4i", 0.475, 0, 0.6209], ["Si", "4i", 0.3538, 0, 0.9367]], "relaxed_in": "r²SCAN", "before_relaxation": {"source": "a guess, made by putting other elements into another crystal's structure, and relaxing or resizing it with learned potentials", "space_group": "C2/m", "cell": {"a": 9.765, "b": 3.87, "c": 9.477, "beta": 118.12}, "sites": [["Hf", "4i", 0.0019, 0, 0.1719], ["Hf", "4i", 0.1886, 0, 0.6039], ["Ni", "4i", 0.2771, 0, 0.1394], ["Ge", "4i", 0.4781, 0, 0.6225], ["Si", "4i", 0.356, 0, 0.9345]]}}, "values": {"formation_energy_eV_per_atom": -0.828, "energy_above_hull_meV_per_atom": 0, "cohesive_energy_eV_per_atom": 6.01, "band_gap_eV": 0.0, "states_at_fermi_level_per_eV_per_atom": 0.55, "unenhanced_sommerfeld_coefficient_mJ_per_K2_per_mol_of_atoms": 1.29, "density_g_per_cm3": 10.81, "volume_Å3_per_atom": 15.87, "magnetic_order": "none", "formation_energy_with_spin_orbit_eV_per_atom": -0.828, "band_gap_with_spin_orbit_eV": 0.0, "states_at_fermi_level_with_spin_orbit_per_eV_per_atom": 0.55, "dimensions_of_bonding": 3, "is_polar": false, "nearest_neighbours_Å": {"Ni–Si": 2.25, "Ni–Ge": 2.39, "Hf–Ge": 2.71}, "neighbours": {"Hf1": "2 Ge at 2.71 Å, 5 Si (2 at 2.79, 2 at 2.86 and 1 at 3.11 Å), 4 Ni (1 at 2.81, 2 at 2.84 and 1 at 2.96 Å) and 5 Hf at 3.24 to 3.67 Å", "Hf2": "5 Ge (1 at 2.73, 2 at 2.79 and 2 at 2.89 Å), 1 Si at 2.78 Å, 2 Ni at 2.95 Å and 7 Hf at 3.25 to 3.67 Å", "Ni": "3 Si (2 at 2.25 and 1 at 2.42 Å), 1 Ge at 2.39 Å and 6 Hf at 2.81 to 2.96 Å", "Ge": "1 Ni at 2.39 Å, 1 Ge at 2.56 Å and 7 Hf at 2.71 to 2.89 Å", "Si": "3 Ni (2 at 2.25 and 1 at 2.42 Å), 1 Si at 2.51 Å and 6 Hf at 2.78 to 3.11 Å"}, "shortest_distances_of_other_pairs_Å": {"Ni–Ni": 3.21, "Ge–Si": 3.71}, "lowest_mixture_of_other_formulas": [{"formula": "Hf2NiSi2", "space_group": "C2/m", "share_of_atoms": 0.5, "formation_energy_eV_per_atom": -0.899, "structure_is_from": "Alexandria"}, {"formula": "HfNiGe", "space_group": "F-43m", "share_of_atoms": 0.3, "formation_energy_eV_per_atom": -0.802, "structure_is_by_analogy": true}, {"formula": "Hf5Ge4", "space_group": "Pnma", "share_of_atoms": 0.15, "formation_energy_eV_per_atom": -0.763, "structure_is_from": "the Materials Project"}, {"formula": "HfGe2", "space_group": "Cmcm", "share_of_atoms": 0.05, "formation_energy_eV_per_atom": -0.479, "structure_is_from": "the Materials Project"}], "energy_above_that_mixture_meV_per_atom": 0}, "notes_on_the_results": {"notes": ["The formation energy is relative to hcp Hf, ferromagnetic fcc Ni, diamond Ge and diamond Si.", "The relaxed crystal is itself among the listed phases, one built by analogy with a form of Lu₂NiGeSi.", "No lower state came from starting with parallel or opposed spins."]}, "run_times": {"relaxation_and_ground_state": ["The learned potential PET-OMat, first guess at the structure, which DFT may not use (10 atoms): 9 s on 4 vCPUs (AMD EPYC).", "r²SCAN single point, 5 runs (10 atoms): from 16 s to 21 s (both of those: 240 k-points, light settings) on 4 vCPUs (AMD EPYC), summing to 87 s.", "r²SCAN single point, 9 runs: from 10 s (10 atoms, 240 k-points, spin-polarised, light settings) to 33 s (20 atoms, 120 k-points, spin-polarised, light settings) on 16 vCPUs (AMD EPYC), summing to 2.9 min.", "r²SCAN relaxation (10 atoms, 288 k-points, 7 steps): 19 s on 16 vCPUs (AMD EPYC).", "r²SCAN single point with band energies (10 atoms, 300 k-points, bands at 432 k-points): 23 s on 16 vCPUs (AMD EPYC).", "r²SCAN single point with density of states (10 atoms, 144 k-points, 1,152-point k-mesh for the density of states): 19 s on 16 vCPUs (AMD EPYC).", "r²SCAN+SOC single point with density of states (10 atoms, 144 k-points, 1,152-point k-mesh for the density of states): 57 s on 16 vCPUs (AMD EPYC).", "Together these used 85 vCPU-minutes."]}}